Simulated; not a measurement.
{"formula": "MgRhIr2", "space_group": "Imma", "property": "orbital make-up of the electronic states", "method": {"name": "r²SCAN, with Löwdin's projections of the states", "program": "our DFT code", "known_error": "In our tests on 61 crystals, our DFT code and VASP agreed within 0.05 eV on a centre and 1 point on a share nine times in ten, but another choice of orbitals often changes a share by 10 to 60% of itself, and typically moves a centre by 0.1 eV, or by 0.3 for an early metal's d and 0.7 for a metal's p."}, "notes": ["Our DFT code projects the states on free atoms' orbitals, made orthogonal by Löwdin's method, and our own script averages over energy, so counts and shares are approximate.", "A shell's centre is the mean energy of the middle 80% of its filled states, over all its element's atoms, and its marks are the means around their 10% and 90% points. Its count includes its share of the bonds, so a formally empty shell has one too.", "Energies are from the Fermi level, and states are counted down to −12 eV. A shell may have gaps between its marks, so its centre is a mean and needn't be a level. Weight in a distant band can pull a mark far out, and the centre too.", "Densities of states are of both spins, and are converged to about 5%, except beside narrow peaks and in dips. Those at the Fermi level are averaged over about 0.1 eV, so beside a steep edge they take in its tail.", "The rest of the states lies in shells that aren't named, such as most elements' outer s, or in no orbital, as between the atoms. Most metals' empty p shells aren't projected on, so their neighbours' counts and shares take in part of that weight.", "These states are calculated without spin–orbit coupling, which would split Ir 5d."], "structure": {"cell": {"a": 5.482, "b": 7.641, "c": 5.465}, "sites": [["Mg", "4c", 0.25, 0.25, 0.25], ["Rh", "4a", 0, 0, 0], ["Ir", "4b", 0, 0, 0.5], ["Ir", "4d", 0.25, 0.25, 0.75]], "relaxed_in": "r²SCAN", "starting_structure": "a calculated one from the Alexandria database"}, "values": {"filled_shells": {"Rh 4d": {"electrons_per_atom": 8.4, "centre_eV": -2.7, "lower_mark_eV": -5.3, "upper_mark_eV": -0.7}, "Ir 5d": {"electrons_per_atom": 8.0, "centre_eV": -3.1, "lower_mark_eV": -5.6, "upper_mark_eV": -0.7}}, "states_at_the_fermi_level_per_eV_per_atom": 0.77, "mean_states_per_eV_per_atom_in_ranges_from_the_fermi_level": {"−1.5 to 0 eV": 1.21, "−0.3 to 0 eV": 0.91, "0 to 0.3 eV": 0.64, "0 to 1.5 eV": 0.62}, "shares_at_the_fermi_level_percent": {"Ir 5d": 62, "Rh 4d": 28, "the rest": 10}, "states_at_the_fermi_level_per_eV_per_atom_of_its_element": {"Rh 4d": 0.86, "Ir 5d": 0.95}}, "ground_state": {"method": "r²SCAN", "program": "our DFT code", "energy_above_hull_meV_per_atom": 50, "magnetic_order": "none"}, "notes_on_the_results": {"notes": ["Within 1.5 eV of the Fermi level the density of states, per eV and atom and averaged over about 0.1 eV, is highest (1.52) at −0.95 eV. Within 1.5 eV of the Fermi level it is lowest (0.47) at the upper end of that range.", "The remaining notes are on the crystal's structure and ground state.", "The crystal lies 50 meV per atom above another structure of this formula, one from OQMD in space group Imm2."]}, "run_times": {"this_property": ["Our DFT code, r²SCAN single point with density of states (8 atoms, 9×9×9 k-mesh, 17×17×17 k-mesh for the density of states): 23 s on 16 vCPUs (AMD EPYC)."]}}